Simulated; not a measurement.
{"formula": "HgGa2Br6", "space_group": "C2/c", "property": "orbital make-up of the electronic states", "method": {"name": "r²SCAN+rVV10, with Löwdin's projections of the states", "program": "our DFT code", "known_error": "In our tests on 61 crystals, our DFT code and VASP agreed within 0.05 eV on a centre and 1 point on a share nine times in ten, but another choice of orbitals often changes a share by 10 to 60% of itself, and typically moves a centre by 0.1 eV, or by 0.3 for an early metal's d and 0.7 for a metal's p."}, "notes": ["Our DFT code projects the states on free atoms' orbitals, made orthogonal by Löwdin's method, and our own script averages over energy, so counts and shares are approximate.", "A shell's centre is the mean energy of the middle 80% of its filled states, over all its element's atoms, and its marks are the means around their 10% and 90% points. Its count includes its share of the bonds, so a formally empty shell has one too.", "Energies are from the valence-band top, and states are counted down to −17 eV. A shell may have gaps between its marks, so its centre is a mean and needn't be a level. Weight in a distant band can pull a mark far out, and the centre too.", "The shares of the highest filled and the lowest empty state are means over any states that are degenerate with them. Those within 0.3 eV can differ, since a flatter band nearby can outweigh that state.", "These states are calculated without spin–orbit coupling, which would split Br 4p and Hg 5d."], "caution": "Some of these results are doubtful; see the notes after them.", "values": {"filled_shells": {"Hg 5d": {"electrons_per_atom": 10.0, "centre_eV": -5.58, "lower_mark_eV": -6.0, "upper_mark_eV": -5.1}, "Ga 4s": {"electrons_per_atom": 0.9, "centre_eV": -8.3, "lower_mark_eV": -13.3, "upper_mark_eV": -6.5}, "Ga 4p": {"electrons_per_atom": 1.4, "centre_eV": null, "lower_mark_eV": null, "upper_mark_eV": -3.8}, "Br 4p": {"electrons_per_atom": 5.3, "centre_eV": -3.96, "lower_mark_eV": -6.4, "upper_mark_eV": -2.7}}, "shares_within_0.3_eV_of_the_valence_band_top_percent": {"Br 4p": 5, "Hg 5d": 2, "Ga 4s": 2, "Ga 4p": 1, "the rest": 89}, "shares_within_0.3_eV_of_the_conduction_band_bottom_percent": {"Ga 4s": 43, "Br 4p": 38, "Ga 4p": 3, "the rest": 16}, "shares_of_the_highest_filled_state_percent": {"Br 4p": 4, "Hg 5d": 3, "Ga 4p": 1, "Ga 4s": 1, "the rest": 91}, "shares_of_the_lowest_empty_state_percent": {"Ga 4s": 43, "Br 4p": 37, "Ga 4p": 2, "the rest": 18}}, "structure": {"cell": {"a": 16.824, "b": 11.559, "c": 6.394, "beta": 107.77}, "sites": [["Hg", "4e", 0, 0.0075, 0.25], ["Ga", "8f", 0.1659, 0.3966, 0.7532], ["Br", "8f", 0.0917, 0.2465, 0.5581], ["Br", "8f", 0.1116, 0.4201, 0.0677], ["Br", "8f", 0.1929, 0.1009, 0.1368]], "relaxed_in": "r²SCAN+rVV10", "starting_structure": "a calculated one from the Alexandria database"}, "ground_state": {"method": "r²SCAN+rVV10", "program": "our DFT code", "energy_above_hull_meV_per_atom": 51, "magnetic_order": "none"}, "notes_on_the_results": {"notes": ["Part of Ga 4p lies far down, among the s bands, which pull its lower mark down to −15.8 eV, and can pull its centre too, which comes out at −7.11 eV, so neither is given as a value.", "The rest of the states lies in shells that aren't named, such as most elements' outer s, or in no orbital, as between the atoms. At the valence-band top it is so large that the named shells are a poor description. Most metals' empty p shells aren't projected on, so their neighbours' counts and shares take in part of that weight.", "The remaining notes are on the crystal's structure and ground state.", "At its size, the gap in r²SCAN+rVV10 is typically 20 to 40% too narrow, by our tests, and can be under half the real one."]}, "run_times": {"this_property": ["Our DFT code, r²SCAN+rVV10 single point with density of states (18 atoms, 36 k-points, 324-point k-mesh for the density of states): 64 s on 16 vCPUs (Intel Xeon)."]}}